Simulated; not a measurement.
{"reaction": "Si(nBu)Cl3 → SiHCl3 + C4H8", "what": "β-Hydride elimination from nBu in butyltrichlorosilane, in the gas", "ligands": {"nBu": "butyl"}, "about": "Each species is calculated as one uncharged molecule in vacuum, in its lowest form found, whatever its form in a real solid, liquid or vapour. Molecules are chosen to fill series, and some have never been made.", "series": ["β-Hydride elimination from nBu in M(nBu)Cl3, in the gas", "β-Hydride elimination from X in SiCl3X, in the gas", "β-Hydride elimination from nBu in Si(nBu)Z3, in the gas"], "method": {"program": "The DFT code, in Gaussian basis sets, with all electrons and scalar relativity (X2C).", "structures": "Shapes, conformers and spins were searched with the learned potential OrbMol-v2. The lowest few of each spin were then relaxed in PBE0-D3(BJ), which also gave the harmonic vibrations. That used x2c-TZVPPall on C and H, and the energies' basis on other atoms.", "energies": "Single points on those structures, each with a search for lower electronic states, in x2c-TZVPPall (quadruple zeta from K on) with added diffuse functions, and with no counterpoise correction. Open shells are unrestricted, and so is a singlet where that lowers it. Each species has the spin that is lowest in ωB97M-V, which is the main method. ωB97M(2) is a double hybrid.", "CCSD(T)": "On restricted Hartree–Fock orbitals, in x2c-TZVPPall, plus MP2's change on going to x2c-QZVPPall with added diffuse functions. Hf to Hg instead have cc-pwCVTZ-PP and cc-pwCVQZ-PP, with core potentials. The valence is correlated, with any shells just under it, and the rest is frozen. It isn't extrapolated to a complete basis.", "thermal_terms": "An ideal gas at 1 bar, of rigid rotors with PBE0-D3(BJ)'s unscaled harmonic vibrations. The entropy of modes under about 100 cm⁻¹ is damped by Grimme's formula. Only one conformer counts, so entropies and free energies of floppy molecules are rough. All the methods share these terms, and the spin–orbit shift.", "charges_and_bond_orders": "Intrinsic charges and spin populations come from the DFT code's own form of intrinsic atomic orbitals, and bond orders are Wiberg–Mayer indices in similar orbitals.", "spin_orbit_coupling": "Only degenerate radicals' first-order lowering is counted, from their PBE0 orbitals, or for a free atom from the DFT code's built-in PBE atom."}, "check_against_measurements": "This kind of step is unchecked, as the check had no such case. On 16 measured enthalpies of reductive elimination (of H2, CH4, SiH4 or a halogen, mostly from groups 13 and 14), ωB97M-V is off by a mean of 11 kJ/mol (3.7%), and passes the marks that were set beforehand.", "check_of_the_search": "Of 139 random reactions that were searched again, with 2.5 times the effort and other random starts, 0 of 263 species and 2 of 32 saddles came out over 4 kJ/mol lower. The largest fall in a barrier was 41 kJ/mol (13%). The reaction enthalpies moved by a mean of 0.1 kJ/mol (0.04%). That leaves out 1 whose repeat hadn't ended.", "products_less_reactants": {"enthalpy_at_298_K_kJ_per_mol": {"ωB97M-V": 141.4, "PBE0-D3(BJ)": 151.9, "r²SCAN-D4": 142.5, "ωB97M(2)": 142.3, "CCSD(T)": 136.2}, "agreement": "The 5 values agree on its sign. They span 16 kJ/mol, or 11% of ωB97M-V's.", "its_parts_kJ_per_mol": {"ωB97M-V electronic energy": 156.1, "spin–orbit shift": 0.0, "PBE0-D3(BJ) zero-point energy": -14.8, "heating to 298 K": 0.1}, "PBE0-D3(BJ)_entropy_at_298_K_J_per_mol_K": 167, "ωB97M-V_Gibbs_energy_at_1_bar_kJ_per_mol": {"298 K": 92, "500 K": 55, "700 K": 18}, "D3(BJ)_dispersion's_part_of_PBE0's_value_kJ_per_mol": 13.7}, "barrier": {"path": "One step, in the reactant's spin, in which a hydrogen moves from the ligand's β carbon to the centre, through a four-membered ring. No other mechanism was searched, and one may be faster.", "search": "It's the lowest found in 24 tries with the learned potential OrbMol-v2, refined in PBE0-D3(BJ). Only the potential's own saddle, which lies close by, was followed downhill to both sides.", "check_against_measurements": "This reaction counts as unchecked, as the check had too few cases like it. A check on 9 measured activation energies (of β-hydride elimination from alkyls of B, Al and Ga, and of the decay of SiH4, Si2H6 and GeH4) missed its marks, as only 5 gave a saddle in PBE0. With ωB97M-V added for such saddles, 9 of the same cases give one, and ωB97M-V is off by a mean of 10 kJ/mol (6.3%), and most on Si2H6, whose saddle lies under its products. Its changes between like molecules are 83% off, and too few are clear for a verdict.", "from_the_separate_reactants_to_the_saddle_without_tunnelling": {"enthalpy_at_298_K_kJ_per_mol": {"ωB97M-V": 313.7, "PBE0-D3(BJ)": 306.8, "r²SCAN-D4": 299.0, "ωB97M(2)": 322.4, "CCSD(T)": 323.3}, "agreement": "The 5 values agree on its sign. They span 24 kJ/mol, or 8% of ωB97M-V's.", "its_parts_kJ_per_mol": {"ωB97M-V electronic energy": 326.6, "spin–orbit shift": 0.0, "PBE0-D3(BJ) zero-point energy": -11.7, "heating to 298 K": -1.1}, "PBE0-D3(BJ)_entropy_at_298_K_J_per_mol_K": -4, "ωB97M-V_Gibbs_energy_at_1_bar_kJ_per_mol": {"298 K": 315, "500 K": 316, "700 K": 316}, "D3(BJ)_dispersion's_part_of_PBE0's_value_kJ_per_mol": -6.1}, "saddle_in_PBE0-D3(BJ)": {"imaginary_wavenumber_cm⁻¹": 305, "breaking": [{"bond": "C–H", "length_Å": 2.0, "order": 0.08}, {"bond": "Si–C", "length_Å": 2.076, "order": 0.46}], "forming": [{"bond": "Si–H", "length_Å": 1.524, "order": 0.66}], "moving_hydrogen's_intrinsic_charge_e": -0.18, "centre's_intrinsic_charge_e": 1.04, "atoms_Å": "Si 0.000 0.000 0.000; C -0.325 -3.872 0.313; C 0.123 -3.113 -0.921; C -0.641 -1.887 -1.239; C -0.120 -0.797 -1.913; H 0.186 -4.832 0.374; H -0.096 -3.305 1.215; H -1.400 -4.063 0.294; H -0.025 -3.737 -1.817; H 1.190 -2.884 -0.891; H -1.712 -1.913 -1.055; H -0.604 -1.238 0.653; H 0.907 -0.825 -2.257; H -0.788 -0.101 -2.406; Cl 1.819 -0.601 0.885; Cl -1.829 0.947 0.433; Cl 0.863 1.789 -0.779"}}, "rates": {"method": "Transition-state theory for this one path, with no tunnelling or recrossing. It's capped where the step or its reverse would outrun the collisions of hard spheres 5 Å across. It's the forward rate alone, in the high-pressure limit, so a small molecule at a reactor's pressure can be far slower, and a surface far faster. The rates aren't checked against measurements, and an error of 10 kJ/mol changes one 8-fold at 300 °C. The methods share their entropies, whose error can be tenfold too, and isn't in the spread.", "200 °C": {"log10_of_the_rate_per_s": {"ωB97M-V": -21.8, "PBE0-D3(BJ)": -21.1, "r²SCAN-D4": -20.2, "ωB97M(2)": -22.8, "CCSD(T)": -22.9}, "spread_across_methods_in_powers_of_ten": 2.7, "in_ωB97M-V": {"set_by": "the saddle", "ΔH_kJ_per_mol": 313, "log10_of_the_prefactor_of_exp(−ΔH/RT)_per_s": 12.8}}, "300 °C": {"log10_of_the_rate_per_s": {"ωB97M-V": -15.7, "PBE0-D3(BJ)": -15.1, "r²SCAN-D4": -14.4, "ωB97M(2)": -16.5, "CCSD(T)": -16.6}, "spread_across_methods_in_powers_of_ten": 2.2, "in_ωB97M-V": {"set_by": "the saddle", "ΔH_kJ_per_mol": 313, "log10_of_the_prefactor_of_exp(−ΔH/RT)_per_s": 12.8}}, "400 °C": {"log10_of_the_rate_per_s": {"ωB97M-V": -11.4, "PBE0-D3(BJ)": -10.8, "r²SCAN-D4": -10.2, "ωB97M(2)": -12.1, "CCSD(T)": -12.1}, "spread_across_methods_in_powers_of_ten": 1.9, "in_ωB97M-V": {"set_by": "the saddle", "ΔH_kJ_per_mol": 313, "log10_of_the_prefactor_of_exp(−ΔH/RT)_per_s": 12.9}}}, "species": [{"species": "Si(nBu)Cl3", "name": "butyltrichlorosilane", "formula": "C4H9Cl3Si", "spin": "singlet", "starts_relaxed": {"by the learned potential": 32, "by DFT, until clearly higher": 3}, "in_PBE0-D3(BJ)": {"bonds_to_the_centre": [{"ligand": "nBu", "count": 1, "distances_Å": {"Si–C": 1.846}, "bond_order": 0.86, "relaxed_force_constant_N_per_m": 302, "ligand's_intrinsic_charge_e": -0.23}, {"ligand": "Cl", "count": 3, "distances_Å": {"Si–Cl": 2.042}, "bond_order": 0.89, "relaxed_force_constant_N_per_m": 283, "ligand's_intrinsic_charge_e": -0.31}], "angles_degrees": {"C–Si–Cl": [111], "Cl–Si–Cl": [108]}, "centre's_charge_e": {"intrinsic": 1.16, "Bader": 2.9}, "dipole_moment_D": 2.35, "highest_filled_level_eV": -8.79, "orbital_gap_eV": 8.43, "zero_point_energy_kJ_per_mol": 337.2, "entropy_at_298_K_J_per_mol_K": 440, "strongest_harmonic_infrared_bands_[cm⁻¹,km/mol]": [[574, 116], [599, 178], [775, 59], [3047, 59], [3119, 75]], "atoms_Å": "Si 0.000 0.000 0.000; C 1.278 -4.678 2.299; C 1.696 -3.646 1.267; C 0.724 -2.479 1.179; C 1.143 -1.443 0.142; H 1.988 -5.505 2.347; H 1.216 -4.234 3.295; H 0.296 -5.094 2.062; H 1.780 -4.117 0.282; H 2.694 -3.263 1.506; H -0.274 -2.858 0.939; H 0.641 -2.004 2.162; H 2.136 -1.041 0.371; H 1.213 -1.894 -0.854; Cl -0.136 0.997 1.777; Cl -1.878 -0.609 -0.523; Cl 0.665 1.308 -1.418"}}, {"species": "SiHCl3", "name": "trichlorosilane (TCS)", "formula": "HCl3Si", "spin": "singlet", "starts_relaxed": {"by the learned potential": 16, "by DFT, until clearly higher": 3}, "in_PBE0-D3(BJ)": {"bonds_to_the_centre": [{"ligand": "H", "count": 1, "distances_Å": {"Si–H": 1.468}, "bond_order": 0.87, "relaxed_force_constant_N_per_m": 304, "ligand's_intrinsic_charge_e": -0.12}, {"ligand": "Cl", "count": 3, "distances_Å": {"Si–Cl": 2.03}, "bond_order": 0.91, "relaxed_force_constant_N_per_m": 300, "ligand's_intrinsic_charge_e": -0.3}], "angles_degrees": {"Cl–Si–Cl": [109, 110], "Cl–Si–H": [109]}, "centre's_charge_e": {"intrinsic": 1.02, "Bader": 2.89}, "dipole_moment_D": 0.8, "highest_filled_level_eV": -9.41, "orbital_gap_eV": 8.99, "zero_point_energy_kJ_per_mol": 37.0, "entropy_at_298_K_J_per_mol_K": 315, "strongest_harmonic_infrared_bands_[cm⁻¹,km/mol]": [[248, 6], [493, 23], [600, 275], [796, 242], [2303, 48]], "atoms_Å": "Si 0.000 0.000 0.000; H 1.067 -0.808 -0.602; Cl 0.618 1.927 0.159; Cl -0.438 -0.725 1.845; Cl -1.654 -0.085 -1.173"}}, {"species": "C4H8", "name": "1-butene", "formula": "C4H8", "smiles": "C=CCC", "spin": "singlet"}], "run_times": ["search over shapes, conformers and spins, with the learned potential OrbMol-v2, 3 runs (5 to 17 atoms): 36 to 89 s each on 4 vCPUs (AMD EPYC).", "PBE0-D3(BJ) relaxations and vibrations, in the DFT code (17 atoms): 214 s on 8 vCPUs (AMD EPYC).", "single points in four functionals, with PBE0's charges and bond orders, in the DFT code, 2 runs (17 atoms): 93 to 102 s each on 8 vCPUs (AMD EPYC).", "PBE0-D3(BJ) relaxations and vibrations, in the DFT code, 2 runs (5 to 12 atoms): 38 to 60 s each on 4 vCPUs (AMD EPYC).", "single points in four functionals, with PBE0's charges and bond orders, in the DFT code, 2 runs (5 to 12 atoms): 18 to 33 s each on 4 vCPUs (AMD EPYC).", "CCSD(T) in a triple-zeta basis, and MP2 in a quadruple-zeta one, in the DFT code, 2 runs (17 atoms): 264 to 396 s each on 16 vCPUs (Intel Xeon).", "CCSD(T) in a triple-zeta basis, and MP2 in a quadruple-zeta one, in the DFT code, 2 runs (5 to 12 atoms): 10 to 26 s each on 8 vCPUs (AMD EPYC).", "search for the saddle point, with the learned potential OrbMol-v2 (17 atoms): 228 s on 4 vCPUs (AMD EPYC).", "PBE0-D3(BJ) saddle search and vibrations, in the DFT code (17 atoms): 128 s on 8 vCPUs (AMD EPYC)."]}